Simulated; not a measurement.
{"formula": "Ti3AlN", "space_group": "Pm-3m", "property": "dilute substitutional solute", "of": {"solute": "Au"}, "method": {"name": "r²SCAN supercell, relaxed in a fixed cell and corrected for its strain", "program": "dft", "known_error": "In pure non-magnetic metals, plain r²SCAN missed 22 measured heats of solution by 0.13 eV on average and up to 0.5, 32 changes of volume by 0.6 Å³ and up to 3.8, with transition metals' the worst, and 18 bindings with a vacancy by 0.07 eV and up to 0.2, and all three heats at saturation were 0.3 to 0.7 eV too high; no compound was checked."}, "notes": ["One atom of Au took the place of one of Al or Ti or N in a supercell of 60 atoms that repeats every 10.1 Å, and the atoms were relaxed in the fixed cell. Each of three unlike sites was calculated.", "Only the kinds of vacancy beside the solute were calculated, and the host's commonest may be another.", "The remaining notes are on the crystal's structure and ground state.", "A real form can lie above another if it is made at high pressure or temperature. DFT can also misrank two forms, as r²SCAN puts rutile above anatase, and hcp Co above bcc."], "values": {"replaces": "Al", "heat_of_solution_from_its_element_eV": -1.47, "chemical_potential_of_the_replaced_atom_for_that_heat_from_its_element_eV": -0.78, "heat_of_solution_at_saturation_eV": -0.31, "change_of_volume_Å3_per_solute_atom": 0.1, "strongest_binding_with_a_neighbouring_vacancy_that_is_not_rare_at_that_chemical_potential_eV": -0.17, "that_vacancy_is_of": "Ti"}, "structure": {"cell": {"a": 4.111}, "sites": [["Ti", "3c", 0, 0.5, 0.5], ["Al", "1a", 0, 0, 0], ["N", "1b", 0.5, 0.5, 0.5]], "relaxed_in": "r²SCAN", "starting_structure": "a calculated one from the Materials Project"}, "ground_state": {"method": "r²SCAN", "program": "dft", "energy_above_hull_meV_per_atom": 54, "magnetic_order": "none"}, "notes_on_the_results": {"notes": ["Its heat of solution on Al is −1.47 eV, counted from fcc Au (space group Fm-3m), so dissolving it gives off heat. By these energies the host lies above a mixture of other phases, and so can't grow in equilibrium. The conditions that those would set stand in for its growth, with a chemical potential, counted from the element at 0 K, of −0.78 eV for Al. The heat would be 2.32 eV on Ti and 2.78 eV on N. At saturation the heat on Al is −0.31 eV, with chemical potentials, counted from the elements at 0 K, of −1.16 eV for Au and −0.78 eV for Al, in equilibrium with solid Ti₂N from the Materials Project, solid Ti₆Al₂N (structure by analogy), solid Ti₂AlN from the Materials Project and solid Ti₃AuN from Alexandria. That heat depends on how stable solid Ti₆Al₂N and solid Ti₃AuN really are, for which only a predicted structure was used. With little or no cost even then, it may dissolve far beyond the dilute limit, or form a compound that isn't listed. The host lies 28 meV per atom above its competing phases of other formulas, and is taken as level with them for the chemical potentials, which is a convention: setting them by the host and some of those phases could move a heat by many times that much.", "With the Au on Al, relaxing moves the nearest atoms: 12 Ti by 0.03 Å outwards. The Au stays on the site, and as nearest neighbours has 12 Ti at 2.93 Å. By the cell's stress and the host's bulk modulus, each atom of Au would hardly change the crystal's volume, by 0.1 Å³. This state has no moments, and no run started with one on the solute.", "On Ti the Au would change the volume by +5.0 Å³, ends 0.97 Å off the site, and has 2 N at 2.34 Å, 2 Al at 2.52 Å and 2 Ti at 2.55 Å. On N it would change the volume by +18.7 Å³, ends 2.28 Å off the site, and has 2 Al at 2.31 to 2.60 Å and 5 Ti at 2.38 to 2.73 Å.", "Its binding energy with a vacancy of Ti at 2.91 Å is −0.17 eV, so they repel. There the Au, which is on Al, moves 0.13 Å away from the empty site. With other neighbours it is −0.18 eV for Al at 4.11 Å. Each is counted from the solute and the vacancy in cells of their own, with every cell corrected for its strain. A lone vacancy takes 1.45 eV on Ti and 1.92 eV on Al, in the growth for which the heat of solution is given. A kind that takes over 0.3 eV more than the cheapest is rare, and its binding doesn't count.", "No site between the atoms was calculated. Each cell was relaxed again after the Au, or a lone vacancy's neighbour, had been pushed 0.3 Å off its place, so that no symmetry could hold it. That lowered the cell's energy by 0.38 eV for the lone Au on Ti and 1.76 eV for the lone Au on N, and the results above are for those forms. A lower form may still have been missed. Zero-point motion and the entropy of vibrations are left out.", "The remaining notes are on the crystal's structure and ground state.", "The crystal lies 54 meV per atom above another structure of this formula, one built by analogy with a form of Hf₃AlN, in space group Cmcm."]}, "run_times": {"this_property": ["Choice of a supercell: 2 s on 16 vCPUs (Intel Xeon).", "r²SCAN single point (5 atoms, 2,304 k-points): 21 s on 4 vCPUs (Intel Xeon 6975P-C).", "r²SCAN single point, 2 runs (5 atoms, 2,304 k-points): 23 to 24 s each on 4 vCPUs (AMD EPYC).", "r²SCAN single point, 25 runs: from 53 s (60 atoms, 3×3×3 k-mesh, spin-polarised) to 4.2 min (60 atoms, 192 k-points) on 16 vCPUs (AMD EPYC), summing to 59 min.", "r²SCAN relaxation in a fixed cell, 23 runs (3×3×3 k-mesh): from 25 s (60 atoms, 4 steps) to 4.2 min (60 atoms, 17 steps) on 16 vCPUs (AMD EPYC), summing to 28 min.", "Together these used 23 vCPU-hours.", "Its runs, timed or not, include those on the perfect crystal, but not any shared ones behind its elements' energies and its competing phases."]}}